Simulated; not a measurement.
{"formula": "C2H4O2", "space_group": "Pna2_1", "property": "orbital make-up of the electronic states", "method": {"name": "r²SCAN+rVV10, with Löwdin's projections of the states", "program": "our DFT code", "known_error": "In our tests on 61 crystals, our DFT code and VASP agreed within 0.05 eV on a centre and 1 point on a share nine times in ten, but another choice of orbitals often changes a share by 10 to 60% of itself, and typically moves a centre by 0.1 eV, or by 0.3 for an early metal's d and 0.7 for a metal's p."}, "notes": ["Our DFT code projects the states on free atoms' orbitals, made orthogonal by Löwdin's method, and our own script averages over energy, so counts and shares are approximate.", "A shell's centre is the mean energy of the middle 80% of its filled states, over all its element's atoms, and its marks are the means around their 10% and 90% points. Its count includes its share of the bonds, so a formally empty shell has one too.", "What a shell has below the lowest energy that is counted, as in the 2s bands of N, O and F, is left out, so its count can be short.", "Energies are from the valence-band top, and states are counted down to −12 eV. A shell may have gaps between its marks, so its centre is a mean and needn't be a level. Weight in a distant band can pull a mark far out, and the centre too.", "The shares of the highest filled and the lowest empty state are means over any states that are degenerate with them. Those within 0.3 eV can differ, since a flatter band nearby can outweigh that state.", "The rest of the states lies in shells that aren't named, such as most elements' outer s, or in no orbital, as between the atoms.", "The remaining notes are on the crystal's structure and ground state.", "In a crystal of molecules, the gap in r²SCAN+rVV10 was typically 35 to 45% narrower than by G₀W₀ in our tests."], "structure": {"cell": {"a": 13.144, "b": 3.784, "c": 5.61}, "sites": [["C", "4a", 0.0899, 0.1118, 0], ["C", "4a", 0.164, 0.1929, 0.1932], ["H", "4a", 0.0279, -0.0458, 0.0742], ["H", "4a", 0.0562, 0.3556, 0.9333], ["H", "4a", 0.1271, -0.0332, 0.8574], ["H", "4a", 0.1809, 0.4456, 0.4869], ["O", "4a", 0.1263, 0.3891, 0.3654], ["O", "4a", 0.2475, 0.5874, 0.6992]], "relaxed_in": "r²SCAN+rVV10", "starting_structure": "a measured one from the Crystallography Open Database"}, "values": {"filled_shells": {"C 2p": {"electrons_per_atom": 2.5, "centre_eV": -4.15, "lower_mark_eV": -6.3, "upper_mark_eV": -2.2}, "H 1s": {"electrons_per_atom": 0.6, "centre_eV": -4.42, "lower_mark_eV": -8.9, "upper_mark_eV": -2.5}, "O 2p": {"electrons_per_atom": 4.6, "centre_eV": -3.15, "lower_mark_eV": -7.7, "upper_mark_eV": -0.2}}, "shares_within_0.3_eV_of_the_valence_band_top_percent": {"O 2p": 85, "C 2p": 11, "H 1s": 2, "the rest": 2}, "shares_within_0.3_eV_of_the_conduction_band_bottom_percent": {"C 2p": 52, "O 2p": 31, "H 1s": 11, "the rest": 6}, "shares_of_the_highest_filled_state_percent": {"O 2p": 85, "C 2p": 13, "the rest": 2}, "shares_of_the_lowest_empty_state_percent": {"C 2p": 55, "O 2p": 31, "H 1s": 9, "the rest": 5}}, "ground_state": {"method": "r²SCAN+rVV10", "program": "our DFT code", "energy_above_hull_meV_per_atom": 109, "magnetic_order": "none"}, "notes_on_the_results": {"notes": ["The remaining notes are on the crystal's structure and ground state.", "Its volume ends 6% smaller than in the measured structure from which it began. The calculation leaves out thermal and zero-point expansion."]}, "run_times": {"this_property": ["Our DFT code, r²SCAN+rVV10 single point with density of states (32 atoms, 105 k-points, 750-point k-mesh for the density of states): 32 s on 16 vCPUs (AMD EPYC)."]}}